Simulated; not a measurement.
{"formula": "Ta4Nb3Pt", "space_group": "P4/mmm", "property": "relaxed structure and formation energy", "method": {"name": "r²SCAN", "program": "dft", "known_error": "On alloys and other crystals with few anions or none in our tests, it missed measured formation enthalpies by 0.05 eV per atom and volumes by 1.5% on average. Its competing phases and elements may have used one too. Put on one zero, their energies agreed within 0.13 meV per atom in nine of ten, but about one magnetic run in fifty ended in another state."}, "notes": ["A learned potential took the relaxation's first steps, and DFT finished it. No distortion of lower symmetry was looked for, except any that an order of spins or orbitals brings, so the crystal may be unstable against one.", "The values with spin–orbit coupling rest on a further run, with no atom moved. All the others leave it out.", "The hull is built from a list of measured and predicted phases of these elements, in the same method. Most of those were relaxed by a learned potential and then loosely by DFT, which in a few left the potential's cell as it was.", "In our tests the cohesive energies of 22 transition metals missed by 0.4 eV per atom on average, and a compound carries its elements' errors in proportion.", "The states at the Fermi level are averaged over about 0.1 eV.", "A label such as Nb1 counts that element's sites, in the structure's order.", "The formation energy is relative to bcc Ta, bcc Nb and fcc Pt.", "Our list of phases has no other structure of this formula, so none was compared."], "structure": {"cell": {"a": 6.498, "c": 3.323}, "sites": [["Ta", "4j", 0.249, 0.249, 0], ["Nb", "1b", 0, 0, 0.5], ["Nb", "2e", 0, 0.5, 0.5], ["Pt", "1d", 0.5, 0.5, 0.5]], "relaxed_in": "r²SCAN", "before_relaxation": {"source": "a calculated one from the Alexandria database", "space_group": "P4/mmm", "cell": {"a": 6.532, "c": 3.337}, "sites": [["Ta", "4j", 0.2488, 0.2488, 0], ["Nb", "1b", 0, 0, 0.5], ["Nb", "2e", 0, 0.5, 0.5], ["Pt", "1d", 0.5, 0.5, 0.5]]}}, "values": {"formation_energy_eV_per_atom": -0.251, "energy_above_hull_meV_per_atom": 6, "cohesive_energy_eV_per_atom": 7.35, "band_gap_eV": 0.0, "states_at_fermi_level_per_eV_per_atom": 0.62, "unenhanced_sommerfeld_coefficient_mJ_per_K2_per_mol_of_atoms": 1.46, "density_g_per_cm3": 14.17, "volume_Å3_per_atom": 17.54, "magnetic_order": "none", "formation_energy_with_spin_orbit_eV_per_atom": -0.256, "band_gap_with_spin_orbit_eV": 0.0, "states_at_fermi_level_with_spin_orbit_per_eV_per_atom": 0.63, "dimensions_of_bonding": 3, "is_polar": false, "nearest_neighbours_Å": {"Ta–Nb": 2.83, "Ta–Pt": 2.84}, "neighbours": {"Ta": "6 Nb (2 at 2.83 and 4 at 2.84 Å), 2 Pt at 2.84 Å and 6 Ta (2 at 3.24, 2 at 3.26 and 2 at 3.32 Å)", "Nb1": "8 Ta at 2.83 Å and 6 Nb (4 at 3.25 and 2 at 3.32 Å)", "Nb2": "8 Ta at 2.84 Å, 4 Nb (2 at 3.25 and 2 at 3.32 Å) and 2 Pt at 3.25 Å", "Pt": "8 Ta at 2.84 Å, 4 Nb at 3.25 Å and 2 Pt at 3.32 Å"}, "lowest_mixture_of_other_formulas": [{"formula": "Ta4Nb4Pt", "space_group": "I4/mmm", "share_of_atoms": 0.818, "formation_energy_eV_per_atom": -0.23, "structure_is_by_analogy": true}, {"formula": "Ta13Pt3", "space_group": "Pmmm", "share_of_atoms": 0.167, "formation_energy_eV_per_atom": -0.381, "structure_is_from": "our own calculations"}, {"formula": "TaNb12Pt3", "space_group": "Pmmm", "share_of_atoms": 0.015, "formation_energy_eV_per_atom": -0.364, "structure_is_by_analogy": true}], "energy_above_that_mixture_meV_per_atom": 6}, "notes_on_the_results": {"notes": ["The relaxed crystal is itself among the listed phases, one from Alexandria.", "No lower state came from starting with parallel or opposed spins."]}, "run_times": {"relaxation_and_ground_state": ["The learned potential PET-MAD, first guess at the structure, which DFT may not use (8 atoms): 10 s on 4 vCPUs (Intel Xeon).", "r²SCAN single point, 11 runs: from 5 s (8 atoms, 216 k-points, light settings) to 41 s (16 atoms, 108 k-points, spin-polarised, light settings) on 4 vCPUs, summing to 3.2 min.", "r²SCAN relaxation (8 atoms, 252 k-points, 5 steps): 12 s on 4 vCPUs (AMD EPYC 9R45).", "r²SCAN single point with band energies (8 atoms, 300 k-points, bands at 168 k-points): 17 s on 4 vCPUs (Intel Xeon 6975P-C).", "r²SCAN single point with density of states (8 atoms, 225 k-points, 1,800-point k-mesh for the density of states): 7 s on 4 vCPUs (AMD EPYC 9R45).", "r²SCAN+SOC single point with density of states (8 atoms, 225 k-points, 1,800-point k-mesh for the density of states): 39 s on 4 vCPUs (Intel Xeon 6975P-C).", "Together these used 19 vCPU-minutes."]}}